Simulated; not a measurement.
{"formula": "CaV4O8", "space_group": "C2/m", "property": "refractive index and optical absorption", "method": {"name": "r²SCAN+U by independent particles, moved to HSE06's gap, without excitons, local fields, phonons or spin–orbit coupling", "program": "dft", "known_error": "We have no test on magnets, and in our tests on 54 other crystals with direct gaps over 1.2 eV, it missed the refractive index measured below the gap by 3% on average."}, "notes": ["HSE06 can hold up moments and open a false gap in a compound that is really a metal, as many with one d electron or a mixed valence are.", "The onsets share the error of HSE06's gap. In our tests on seven magnetic oxides of Ti or V, HSE06's gap was 0.9 to 2.2 eV wider than the measured one.", "Coordinates of k are in the reciprocal axes of the conventional cell.", "The remaining notes are on the crystal's structure and ground state.", "In our tests on oxides, the gap in r²SCAN with a U missed measured ones by 0.5 eV on average, and was about as often too wide as too narrow.", "r²SCAN+U can choose the wrong magnetic order, or give one to a crystal that really has none."], "caution": "Some of these results are doubtful; see the notes after them.", "structure": {"cell": {"a": 10.045, "b": 5.923, "c": 7.488, "beta": 132.26}, "sites": [["Ca", "2a", 0, 0, 0], ["V", "4h", 0, 0.2411, 0.5], ["V", "4i", 0.2814, 0, 0.5439], ["O", "4i", 0.0074, 0, 0.326], ["O", "4i", 0.512, 0, 0.6908], ["O", "8j", 0.2341, 0.2408, 0.313]], "relaxed_in": "r²SCAN+U (U = 1 eV on V)", "starting_structure": "a calculated one from the Alexandria database"}, "values": {"refractive_index_at_long_wavelengths": 2.3, "electronic_permittivity": 5.29, "refractive_index_at_589_nm": 2.45, "refractive_index_at_589_nm_by_polarisation": {"along b": 1.95, "perpendicular to the ab plane": 1.95, "along a": 3.28}, "birefringence_at_long_wavelengths": 0.641, "birefringence_at_589_nm": 1.336, "abbe_number": null, "onset_of_direct_absorption_at_1_per_μm_eV": 1.8, "onset_above_band_gap_eV": 0.0, "onset_of_direct_absorption_at_10_per_μm_eV": 1.87, "direct_absorption_at_589_nm_per_μm": 12, "efficiency_of_an_ideal_solar_cell_0.5_μm_thick_by_direct_absorption_percent": 27.0}, "ground_state": {"method": "r²SCAN+U", "program": "dft", "energy_above_hull_meV_per_atom": 90, "magnetic_order": "ferromagnetic", "kind_of_order_is_decided_in_this_method": false}, "notes_on_the_results": {"notes": ["Every transition is moved up by 1.18 eV, which makes the least direct gap 1.80 eV, as in HSE06. That is also its band gap.", "The transition across r²SCAN+U's least direct gap, at the zone-boundary point k = (1, 0, −1), is weak: its Kane energy 2|p|²/m is 0.16 eV, as a mean over polarisations. No transition at that point up to 3.0 eV higher has a mean Kane energy of 1 eV. But absorption is strong just above that gap, so the transition across the least direct gap doesn't describe the edge.", "Some polarisation reaches 1 per μm at 1.80 eV, and at 2.59 eV all of them do, a spread of 0.79 eV. The first polarisation lies along a and the last perpendicular to the ab plane, 89° apart.", "Up to 9 eV, the mean ε₂, smoothed, has peaks of 4.9 at 2.0 eV, 3.6 at 5.6 eV and 8.2 at 8.5 eV.", "Light of 589 nm lies above the direct gap, so the index there is the real part of a complex one, which we haven't tested and which can change fast with the wavelength. The mean index doesn't rise from 656 nm to 486, where it is 3.60 and 1.77, so it has no Abbe number.", "Sunlight (AM1.5G) offers 19.7 mA/cm² above the band gap of 1.80 eV, of which a film 500 nm thick on a mirror, with no reflection at its front, absorbs 19.5. With only the radiative loss of a perfect absorber with that gap, a film's efficiency would be 27.0%. That is as uncertain as the absorption near the edge.", "The shift exceeds the gap that it corrects, so the strength of the absorption near the edge is uncertain. Where that absorption is strong, the index is uncertain too, even at long wavelengths. In a magnet one shift for all transitions is crude, and those within an ion's own shell, which colour many such crystals, are missing.", "The remaining notes are on the crystal's structure and ground state.", "The magnetic order is undecided, since the lowest states are too close to rank with confidence."]}, "run_times": {"this_property": ["HSE06 single point with band energies (13 atoms, 45 k-points, bands at 9 k-points, spin-polarised): 49 s on 16 vCPUs (AMD EPYC).", "r²SCAN+U single point with independent-particle optics, 2 runs (13 atoms, 240 k-points, spin-polarised): 37 s (1 k-point for the optics, 42 empty bands) and 8.2 min (63 empty bands) on 16 vCPUs (AMD EPYC).", "Together these used 2.6 vCPU-hours."]}}